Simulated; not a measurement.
{"fragment": "Cl", "formula": "Cl", "covered_by": "Cl*, 10 in the cell, or 8.0 a nm²", "face": "tetragonal WSi₂(112)", "about": "Part of a network of reactions for the thermal atomic layer deposition of WSi2 on itself. The slab was cut from the crystal at rev-vdW-DF2's lattice (a = 3.226, c = 7.858 Å), and is 8.4 Å thick, with its lowest 57% of atoms held and Si outermost. In rev-vdW-DF2 it had the lowest surface energy of 19 endings of 9 low-index faces that aren't polar, each in its smallest cell, at chemical potentials midway between those of the film's equilibria with its two neighbouring solids. In rev-vdW-DF2's tests of this slab with Cl, CO and an adatom, a finer k-mesh than the energies' moved an energy of adsorption by up to 0.005 eV (0.3%), a wider cell (where the site was the same) by 0.04 eV (2.4%), and more held layers by 0.09 eV (5.5%), where the percentages are of those energies' mean size. Its outer atoms shift off their symmetric places, in patterns that lie within 0.02 eV a cell of one another. The film is taken to be this form of the crystal, though it may grow in another, or be amorphous.", "method": "Plane-wave PAW DFT in our DFT code. rev-vdW-DF2 made the structures and vibrations, from starts that learned potentials proposed, and r²SCAN+rVV10, optB88-vdW and RPBE are single points on those structures. optB88-vdW is close kin to rev-vdW-DF2, so their agreement shows little. RPBE has no dispersion, so it binds large fragments too weakly, to the slab and to each other. A star marks what is adsorbed. Energies are electronic, with no zero-point energy unless they say so. PET-MAD ran with D3 dispersion. The slab is W24Si60, with its lowest 48 atoms held, in a cell of 1.24 nm² by 25 Å, with a dipole correction. Its k-mesh is 2×2 shifted for structures and 3×3 for energies, which are extrapolated from a Gaussian smearing of 0.2 eV. Each energy had a search for lower electronic states. rev-vdW-DF2's also tested for a magnet, and the other methods have spin only where it found one. In a bond or a structure the slab's atoms are marked (s) and the layer's (l), and z is from the slab's highest atom under the layer alone. Atoms count as bonded within 1.22 times the sum of their covalent radii plus 0.1 Å, and hollows of different stacking aren't told apart. Wavenumbers are with the slab held still, so by the reduced mass the stretch of a bond to one of its atoms is too low, by up to about half where that atom is much the lighter. The layer is held still too, so the stretch of a heavy atom's bond to one of its light atoms can be several times too low. The layer's copies are spectators, and whatever the equation names is added to them. Every structure has that same count, which stay whole on the slab but are arranged anew, and its energy is taken against the layer alone, as its own search arranged it, which needn't be the lowest way. What is added can squeeze the spectators into the rest of a small cell, which can cost more than on a wide face at this coverage. Only a metal atom that is added, bare or in a complex, may bond to spectators, and not if one of its ligands is their like. Any other bond to one counts as another species, and so as another step. Whether such a layer would form, or last at a process's temperature, isn't tested here.", "the_layer_alone_in_rev-vdW-DF2": {"copies_by_their_bonds": {"Cl to 1 Si": 9, "Cl to 1 Si and 1 W": 1}, "it_rebuilds_the_face": "It moves atoms of the slab by up to about 1.8 Å."}, "known_errors": ["Against 9 binding energies of H, O and small molecules on Ru, Rh and Ir, derived from measurements, the mean absolute error was 0.33 eV (29% of the mean size) in rev-vdW-DF2, 0.49 (43%) in r²SCAN+rVV10, 0.33 (29%) in optB88-vdW and 0.29 (25%) in RPBE. In rev-vdW-DF2, all of them were too strong. RPBE's error is mostly that of NH₃ and two alkanes, which it binds too weakly or not at all. In rev-vdW-DF2, 7 differences between them of over 0.2 eV (0.61 on average) were 25% off, and 100% had the right sign. So rev-vdW-DF2 missed our pass mark (0.2 eV and 25%, with differences under 50% off and 85% right in sign). Trends between faces are barely tested. No measured case had a halogen, a precursor or a large ligand, or was on Mo or a compound.", "That check is of clean faces. Among spectators only two values were checked, water's binding among O on Ru and CO's barrier to burning among O on Rh (with 0.44 of a layer, against the measured 0.5), and the mean absolute error was 0.18 eV (20% of the mean size) in rev-vdW-DF2, 0.33 (37%) in r²SCAN+rVV10, 0.18 (21%) in optB88-vdW and 0.27 (30%) in RPBE. These are too few for a pass.", "A lower arrangement may exist. A fragment that is no step's reactant has seldom had such a start.", "Of 161 random states and tops on covered faces, a search twice as long from another seed found one lower by over 0.1 eV for 29 (18%), by 1.12 eV at most, and only a higher one for 25. It found one for 1 of the 2 that had none.", "In 14 random cases with no spin in the narrower cells, VASP's r²SCAN+rVV10 gave the saddles' heights over their two ends within 0.008 eV of this program's on average (1.0% of their mean size), and 0.04 eV at worst."], "search": "The learned potential PET-MAD relaxed 124 starts, and then 64 changes to the lowest. Some were set aside, as one of the slab's atoms left its site (2 starts). Another learned potential relaxed the lowest again. DFT relaxed 3 of the proposed structures.", "reaction": "Cl(g) → Cl*", "its_energy_eV": {"covered": {"rev-vdW-DF2": -2.95, "r²SCAN+rVV10": -2.92, "optB88-vdW": -2.96, "RPBE": -2.26, "range": "0.70 eV, 25% of their mean size (0.04 eV without RPBE)", "signs": "agree"}, "clean": {"rev-vdW-DF2": -3.82, "r²SCAN+rVV10": -3.93, "optB88-vdW": -3.8, "RPBE": -3.49}}, "rise_from_the_clean_face_eV": {"rev-vdW-DF2": 0.87, "r²SCAN+rVV10": 1.01, "optB88-vdW": 0.84, "RPBE": 1.23, "range": "0.39 eV, 39% of their mean size (0.17 eV without RPBE)", "signs": "agree"}, "in_rev-vdW-DF2": {"bonded": "Cl to 1 Si", "bonded_on_the_clean_face": "Cl to 1 Si", "bonds_to_the_slab_Å": {"Cl1–Si(s)": [2.09]}, "bader_charge_e": -0.7, "work_function_eV": {"the_layer_alone": 5.72, "with_it": 5.82}, "to_the_nearest_spectators_Å": ["Cl1–Cl(l) 3.20", "Cl1–Cl(l) 3.24", "Cl1–Cl(l) 3.28"], "structure_Å": "Cl1 0.00 0.00 1.38; Si(s) -0.77 1.34 -0.02; Cl(l) -2.02 2.48 1.24; Cl(l) 1.06 2.71 -0.05; Cl(l) 3.17 -0.81 1.09"}, "notes_on_the_results": {"doubts": ["Cl*, with the layer, moves an atom of the slab by about 1.74 Å, so it doesn't simply lie on the face as that was cut."]}, "run_times": ["a search for a fragment's layers with the learned potential PET-MAD (102 atoms): 2,910 s on 16 vCPUs (AMD EPYC).", "anneals by molecular dynamics, and relaxations with a learned potential, and not DFT (94 atoms): 142 s on one shared H100.", "relaxations with a learned potential, and not DFT, 2 runs (94 to 95 atoms): 1 to 2 s each on one shared H100.", "rev-vdW-DF2 relaxation of a slab in our DFT code, 8 runs (94 to 95 atoms): 66 to 276 s each on 16 vCPUs (AMD EPYC, Intel Xeon).", "rev-vdW-DF2 single point on a slab in our DFT code, with a search for lower electronic states, 5 runs (94 to 95 atoms): 17 to 389 s each on 16 vCPUs (AMD EPYC, Intel Xeon).", "a search for a fragment's poses with the learned potential PET-MAD (85 atoms): 104 s on 16 vCPUs (AMD EPYC).", "a search for a fragment's poses among spectators with the learned potential PET-MAD (95 atoms): 739 s on 16 vCPUs (Intel Xeon).", "r²SCAN+rVV10 single point on a slab in our DFT code, with a search for lower electronic states, 3 runs (94 to 95 atoms): 118 to 152 s each on 16 vCPUs (AMD EPYC).", "optB88-vdW single point on a slab in our DFT code, with a search for lower electronic states, 3 runs (94 to 95 atoms): 47 to 82 s each on 16 vCPUs (AMD EPYC, Intel Xeon).", "RPBE single point on a slab in our DFT code, with a search for lower electronic states, 3 runs (94 to 95 atoms): 35 to 53 s each on 16 vCPUs (AMD EPYC, Intel Xeon).", "rev-vdW-DF2 force constants of an adsorbate by finite differences in our DFT code (95 atoms): 102 s on 16 vCPUs (AMD EPYC)."]}